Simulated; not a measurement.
{"formula": "Li2CdSb", "space_group": "Fm-3m", "property": "electron–phonon coupling and superconductivity", "method": {"name": "An attempt at harmonic phonons and their coupling to the electrons by linear response in PBEsol, with spin–orbit coupling", "program": "dft", "known_error": "In our tests on 11 heavy superconductors it gave 0.4 to 3.4 times the measured transition temperatures, and typically 0.8 times."}, "notes": ["The second relaxation has no spin–orbit coupling.", "It's in PBEsol since we don't run r²SCAN's linear response with spin–orbit coupling."], "structure": {"cell": {"a": 6.766}, "sites": [["Li", "8c", 0.25, 0.25, 0.25], ["Cd", "4a", 0, 0, 0], ["Sb", "4b", 0.5, 0.5, 0.5]], "relaxed_in": "r²SCAN", "starting_structure": "a calculated one from the Materials Project"}, "values": {"electron_phonon_coupling_lambda": null, "superconducting_temperature_K": null}, "ground_state": {"method": "r²SCAN", "program": "dft", "energy_above_hull_meV_per_atom": 112, "magnetic_order": "none"}, "notes_on_the_results": {"notes": ["No value is given. In PBEsol it has an imaginary harmonic phonon, of 3.2i meV at q = (1, 0, 0) in the reciprocal axes of the cell that is given. The crystal may distort, or be held by its atoms' own motion, or the functional may be wrong. A mode this small can also come from too few k-points. Over the two modes of that frequency, Li has 59% of the atoms' mean square displacement, Cd 25% and Sb 16%. Of the mean square motion between Li and its nearest neighbours (Cd and Sb), 1% is along the bonds and the rest across them. There were 2 runs, in which the phonons' mesh, the k-points and the Fermi surface's mesh stood for supercells of the following widths. At 14, 43 and 123 Å, some phonons came out imaginary between the calculated wavevectors. At 19, 38 and 132 Å, a calculated phonon was imaginary, at 3.2i meV. For the linear response, the crystal was first relaxed again in PBEsol, where its volume is 3.4% smaller."]}, "run_times": {"this_property": ["PBEsol single point (4 atoms, 5×5×5 k-mesh): 5 s on 4 vCPUs (Intel Xeon).", "PBEsol relaxation, 2 runs (4 atoms, 4 steps): 8 s (8×8×8 k-mesh) and 14 s (14×14×14 k-mesh) on 4 vCPUs (Intel Xeon).", "PBEsol+SOC DFPT electron–phonon coupling with its ground state, Boltzmann resistivity and Eliashberg equations, completed despite an imaginary phonon (4 atoms, 9×9×9 k-mesh, 3×3×3 q-mesh, 26×26×26 fine k- and q-mesh): 12 min on 60 vCPUs (Intel Xeon).", "PBEsol+SOC DFPT electron–phonon coupling with its ground state, Boltzmann resistivity and Eliashberg equations, stopped early after an imaginary phonon (4 atoms, 8×8×8 k-mesh, 4×4×4 q-mesh): 70 s on 60 vCPUs (Intel Xeon).", "Together these used 13 vCPU-hours."]}}